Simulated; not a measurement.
{"series": "Core levels of the products of the adsorption of the compounds MF3 on Si(100)-(2×1), with one H on each dimer atom", "what_changes": "the central atom M", "about": "These values are gathered from the members' own records, and the series may have further members that aren't given here. A pair of members is compared in the methods that have both. The methods disagree on it if two put it in opposite orders, each by more than any stated margin, and it's otherwise too close to tell if one is within that margin. Signs are counted likewise. A percentage is null where the mean size is within the margin. Agreement between methods doesn't show that they're right.", "quantities": [{"quantity": "F 1s binding energy from the clean face's vacuum level, in eV", "methods_and_checks": ["Plane-wave PAW DFT in VASP 6.6.1, as the difference of total energies with and without a core hole, corrected on a surface for the hole's periodic images. Each functional takes the same structure, which r²SCAN+rVV10 in our DFT code relaxed, mostly from a learned potential's proposal. Each element's binding energies are tied to one measured line, so the functionals' agreement on their size shows little, and it's their changes between members that test them. The runs have a frozen core, and on our test molecules r²SCAN's 2p shifts of Al, Si, P and S were on average 6 to 7% larger than all-electron PySCF's, by up to 0.6 eV, and some metals' were off by as large a share or more. A small shift whose initial- and final-state parts nearly cancel can be off by a larger one. A member with unlike atoms of an element gives the sort that its note names. Unless the quantity names an element, that atom can be of another element from one member to the next, as the one that binds comes first. Outside metals each face has its own zero, its vacuum level, so a change of binding energy between faces includes that of their potentials, and spectra wouldn't show it as it stands. Members can differ in their site and coverage, and their own records have the known errors."], "members": [{"member": "NF3", "note": "1s of F, bonded to Si of the surface", "r²SCAN": 690.96, "HSE06": 690.87, "PBEsol": 690.87}, {"member": "ClF3", "note": "1s of F, bonded to Si of the surface", "r²SCAN": 690.72, "HSE06": 690.59, "PBEsol": 690.61}], "agreement": {"margin": 0.1, "all methods": {"on_each_member's_sign": {"agree": 2, "disagree": 0}, "on_each_pair's_order": {"agree": 1, "disagree": 0}}, "HSE06 against r²SCAN": {"on_each_member's_sign": {"agree": 2, "disagree": 0}, "on_each_pair's_order": {"agree": 1, "disagree": 0}, "mean_difference": -0.11, "mean_absolute_difference_as_percent_of_the_mean_size": 0.0, "mean_absolute_difference_in_changes_between_members_as_percent_of_their_mean_size": 16.7}, "PBEsol against r²SCAN": {"on_each_member's_sign": {"agree": 2, "disagree": 0}, "on_each_pair's_order": {"agree": 1, "disagree": 0}, "mean_difference": -0.1, "mean_absolute_difference_as_percent_of_the_mean_size": 0.0, "mean_absolute_difference_in_changes_between_members_as_percent_of_their_mean_size": 8.3}}}, {"quantity": "shift of the named atom's line from the free molecule's, in eV", "methods_and_checks": ["Plane-wave PAW DFT in VASP 6.6.1, as the difference of total energies with and without a core hole, corrected on a surface for the hole's periodic images. Each functional takes the same structure, which r²SCAN+rVV10 in our DFT code relaxed, mostly from a learned potential's proposal. Each element's binding energies are tied to one measured line, so the functionals' agreement on their size shows little, and it's their changes between members that test them. The runs have a frozen core, and on our test molecules r²SCAN's 2p shifts of Al, Si, P and S were on average 6 to 7% larger than all-electron PySCF's, by up to 0.6 eV, and some metals' were off by as large a share or more. A small shift whose initial- and final-state parts nearly cancel can be off by a larger one. A member with unlike atoms of an element gives the sort that its note names. Unless the quantity names an element, that atom can be of another element from one member to the next, as the one that binds comes first. Outside metals each face has its own zero, its vacuum level, so a change of binding energy between faces includes that of their potentials, and spectra wouldn't show it as it stands. Members can differ in their site and coverage, and their own records have the known errors."], "members": [{"member": "NF3", "note": "1s of F, bonded to Si of the surface; counted from free NF3's F bonded to N", "r²SCAN": -3.84, "HSE06": -3.98, "PBEsol": -3.9}, {"member": "ClF3", "note": "2p3/2 of Cl, bonded to Si of the surface; counted from free ClF3's Cl bonded to 3 F", "r²SCAN": -8.96, "HSE06": -9.36, "PBEsol": -8.79}], "agreement": {"margin": 0.1, "all methods": {"on_each_member's_sign": {"agree": 2, "disagree": 0}, "on_each_pair's_order": {"agree": 1, "disagree": 0}}, "HSE06 against r²SCAN": {"on_each_member's_sign": {"agree": 2, "disagree": 0}, "on_each_pair's_order": {"agree": 1, "disagree": 0}, "mean_difference": -0.27, "mean_absolute_difference_as_percent_of_the_mean_size": 4.2, "mean_absolute_difference_in_changes_between_members_as_percent_of_their_mean_size": 5.1}, "PBEsol against r²SCAN": {"on_each_member's_sign": {"agree": 2, "disagree": 0}, "on_each_pair's_order": {"agree": 1, "disagree": 0}, "mean_difference": 0.055, "mean_absolute_difference_as_percent_of_the_mean_size": 1.8, "mean_absolute_difference_in_changes_between_members_as_percent_of_their_mean_size": 4.5}}}, {"quantity": "shift from the substrate's own line, of a surface atom that the species has changed, in eV", "methods_and_checks": ["Plane-wave PAW DFT in VASP 6.6.1, as the difference of total energies with and without a core hole, corrected on a surface for the hole's periodic images. Each functional takes the same structure, which r²SCAN+rVV10 in our DFT code relaxed, mostly from a learned potential's proposal. Each element's binding energies are tied to one measured line, so the functionals' agreement on their size shows little, and it's their changes between members that test them. The runs have a frozen core, and on our test molecules r²SCAN's 2p shifts of Al, Si, P and S were on average 6 to 7% larger than all-electron PySCF's, by up to 0.6 eV, and some metals' were off by as large a share or more. A small shift whose initial- and final-state parts nearly cancel can be off by a larger one. A member with unlike atoms of an element gives the sort that its note names. Unless the quantity names an element, that atom can be of another element from one member to the next, as the one that binds comes first. Outside metals each face has its own zero, its vacuum level, so a change of binding energy between faces includes that of their potentials, and spectra wouldn't show it as it stands. Members can differ in their site and coverage, and their own records have the known errors."], "members": [{"member": "NF3", "note": "2p3/2 of surface Si bonded to Si, and to 2 F and N of the species", "r²SCAN": 3.07, "HSE06": 3.07, "PBEsol": 2.74}, {"member": "ClF3", "note": "2p3/2 of surface Si bonded to H and Si, and to 2 F of the species", "r²SCAN": 2.55, "HSE06": 2.53, "PBEsol": 2.27}], "agreement": {"margin": 0.1, "all methods": {"on_each_member's_sign": {"agree": 2, "disagree": 0}, "on_each_pair's_order": {"agree": 1, "disagree": 0}}, "HSE06 against r²SCAN": {"on_each_member's_sign": {"agree": 2, "disagree": 0}, "on_each_pair's_order": {"agree": 1, "disagree": 0}, "mean_difference": -0.01, "mean_absolute_difference_as_percent_of_the_mean_size": 0.4, "mean_absolute_difference_in_changes_between_members_as_percent_of_their_mean_size": 3.8}, "PBEsol against r²SCAN": {"on_each_member's_sign": {"agree": 2, "disagree": 0}, "on_each_pair's_order": {"agree": 1, "disagree": 0}, "mean_difference": -0.305, "mean_absolute_difference_as_percent_of_the_mean_size": 10.9, "mean_absolute_difference_in_changes_between_members_as_percent_of_their_mean_size": 9.6}}}]}